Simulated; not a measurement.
{"formula": "Hf5ZnSn3", "space_group": "P6_3/mcm", "property": "plasma frequency and Fermi velocity", "method": {"name": "r²SCAN", "program": "The DFT code and BoltzTraP2 26.3.1", "known_error": "In our tests on 28 metals, its plasma frequencies missed the measured ones by 13% in the median and were mostly too high, most of all in the magnets Fe and FeSn, at 1.7 and 2.6 times the measured."}, "notes": ["BoltzTraP2 interpolated the bands from 144 irreducible k-points. The sums over the Fermi surface are at 300 K, without spin–orbit coupling. The plasma frequency is Drude's, unscreened. All electrons are taken to have one mean free path λ, which isn't calculated. Correlations that make electrons heavier are left out."], "values": {"plasma_frequency_eV": 2.86, "rms_fermi_velocity_1e5_m_per_s": 3.25, "resistivity_times_mean_free_path_1e-16_ohm_m2": 21.0, "lowest_plasma_frequency_eV": 2.06, "highest_plasma_frequency_eV": 4.0, "resistivity_times_mean_free_path_along_best_axis_1e-16_ohm_m2": 11.4, "resistivity_times_mean_free_path_along_worst_axis_1e-16_ohm_m2": 36.0}, "structure": {"cell": {"a": 8.573, "c": 5.806}, "sites": [["Hf", "4d", "1/3", "2/3", 0], ["Hf", "6g", 0.2665, 0, 0.25], ["Zn", "2b", 0, 0, 0], ["Sn", "6g", 0.6137, 0, 0.25]], "relaxed_in": "r²SCAN", "starting_structure": "a calculated one from the Open Quantum Materials Database"}, "ground_state": {"method": "r²SCAN", "program": "dft", "energy_above_hull_meV_per_atom": 0, "magnetic_order": "none"}, "notes_on_the_results": {"notes": ["The plasma frequency is 2.06 eV in the ab plane and 4.00 along c, with a root mean square of 2.86. On their own k-mesh, these sums have 0.61 states per eV and atom at the Fermi level.", "The resistivity times λ is 36.0 × 10⁻¹⁶ Ω m² in the ab plane and 11.4 along c, with a harmonic mean of 21.0."]}, "run_times": {"this_property": ["r²SCAN single point with band energies, 5 runs (18 atoms, 175 k-points): from 12 s (bands at 35 k-points) to 2.1 min (bands at 320 k-points) on 16 vCPUs, summing to 5.3 min.", "BoltzTraP2, band interpolation and Boltzmann transport, 3 runs (18 atoms, 10 bands): from 3 s (35 irreducible k-points) to 3 s (144 irreducible k-points) on 4 vCPUs (AMD EPYC), summing to 9 s.", "Together these used 86 vCPU-minutes."]}}